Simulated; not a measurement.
{"formula": "ScNiRhSi2", "space_group": "I-4m2", "property": "optical response and colour of a metal", "method": {"name": "r²SCAN", "program": "dft", "known_error": "In our tests on 21 metals, its reflectance near 633 nm missed the measured one by 4 percentage points in the median, but by 19 to 28 in copper, TiN and AuAl₂, and in an earlier test by 38 in VN."}, "notes": ["The spectrum is that of independent particles, without local fields or spin–orbit coupling. The free electrons' damping isn't calculated, but taken as 0.1 eV. The transitions between bands are smeared by 0.1 eV, and their lifetimes, which would smooth peaks and dips, are left out.", "A reflectance is a flat surface's at normal incidence, and the colour is that of its mirror reflection in daylight. They and ε are means over polarisations. The film is free-standing and has that mean ε, and the sunlight is AM1.5G. The sphere is far smaller than the wavelength, and a value for a range is a mean over photon energy.", "The lowest plasmon is taken as the first energy at which ε₁ rises through zero with an ε₂ under 2, or under 5 if that zero is sharp. The strongest peak of energy loss can lie far higher. Over 8 eV ε₁ often grazes zero, so the plasmon can be many eV wide, and another zero could have counted. Its energy hasn't been tested against measurement."], "values": {"unscreened_plasma_energy_of_free_electrons_eV": 3.91, "least_unscreened_plasma_energy_over_polarisations_eV": 3.14, "polarisation_of_plasmon_and_onset": "along c", "lowest_plasmon_eV": 17.77, "interband_onset_eV": null, "reflectance_percent": {"450 nm": 43, "550 nm": 51, "633 nm": 57, "650 nm": 57}, "permittivity_at_633_nm": {"ε1": -2.4, "ε2": 17}, "interband_ε2": {"0.5 eV": 64, "0.75 eV": 45, "1 eV": 38, "1.25 eV": 30, "1.5 eV": 22, "2 eV": 17, "3 eV": 11, "5 eV": 8.2}, "plasmonic_quality_−ε1/ε2_at_633_nm": 0.14, "colour_CIELAB": {"L*": 77, "a*": 3, "b*": 8, "C*": 8}, "sunlight_absorbed_by_an_opaque_piece_percent": 42, "daylight_through_a_10_nm_film_percent": 31, "width_of_hyperbolic_range_eV": 0.0, "absorption_of_a_small_sphere_in_water_um2_per_um3": {"400 to 700 nm": 20, "700 to 1350 nm": 5.1}, "mean_interband_ε2_from_800_to_2500_nm": 38}, "structure": {"cell": {"a": 3.839, "c": 9.861}, "sites": [["Sc", "2a", 0, 0, 0], ["Ni", "2c", 0, 0.5, 0.25], ["Rh", "2d", 0, 0.5, 0.75], ["Si", "4e", 0, 0, 0.3829]], "relaxed_in": "r²SCAN", "starting_structure": "a calculated one from the Open Quantum Materials Database"}, "ground_state": {"method": "r²SCAN", "program": "dft", "energy_above_hull_meV_per_atom": 29, "magnetic_order": "none"}, "notes_on_the_results": {"notes": ["The free electrons' plasma energy is 3.91 eV (3.1 across c and 5.1 along c). The plasmon is given for light polarised along c, where the crystal conducts best. That polarisation's ε₁ first rises through zero at 2.59 eV, but with an ε₂ of 8.1 that is too damped to count as a plasmon. The lowest zero that is sharp, or has little loss, is the plasmon at 17.77 eV.", "For light polarised along c, the ε₂ of the transitions between bands is already over 1 at 0.3 eV, the lowest energy that is looked at, so no onset is given. A clear window, in which it stays under 1 just above the plasmon, is looked for only where the plasmon lies under 5 eV.", "At 633 nm, by axis, ε is 0.24 + 21i across c and −7.6 + 10i along c. Depending on the polarisation, it reflects 54% across c and 62% along c, a contrast of 8 points.", "The absorption of a small sphere of it in water has no strong, clear peak between 0.5 and 5 eV, but rises to 51 μm² per μm³ by 5 eV. The sphere's plasmon needs ε₁ near −3.5 and a small ε₂.", "From 5.29 eV to 6.13 eV, ε₁ is negative for one polarisation and positive for another, and that is the widest of several such stretches. But to count as hyperbolic it has to be larger in size than ε₂ in both, and no such range is 0.05 eV wide. Within that stretch it comes nearest at 5.42 eV, where ε is 1.3 + 7.6i across c and −1.8 + 10i along c."]}, "run_times": {"this_property": ["r²SCAN single point with independent-particle optics (5 atoms, 864 k-points, 66 bands, k·p interpolation between the k-points): 41 s on 4 vCPUs (AMD EPYC)."]}}